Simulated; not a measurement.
{"formula": "Ba5SeS4", "space_group": "Immm", "property": "lattice thermal conductivity", "of": {"temperature_K": 300}, "method": {"name": "the phonons' Boltzmann equation with three-phonon, four-phonon and isotope scattering, and wave-like tunnelling between branches, on forces from r²SCAN+rVV10", "program": "The DFT code, phono3py 4.13 and FourPhonon 1.3, with our own scripts for the force constants", "known_error": "In our test of r²SCAN near 300 K on 44 crystals that are bonded in three dimensions, it lay typically 13% above single crystals' measured values and 50% above polycrystals', and one in ten was off by a factor of 2."}, "notes": ["Se and S are ordered here on sites with like surroundings, over which a real sample may mix them at random. The conductivity is the ordered model's. Scattering by disorder is left out, so the disordered alloy's may be several times lower, above all where it mixes unlike masses.", "The conductivity is a mean over directions, for the perfect lattice as it is at 0 K, whether or not that survives to this temperature.", "The force constants were fitted to the forces in 128 randomly displaced supercells, with Born charges found by perturbation theory with r²SCAN.", "The strongest bonds set the cubic forces' share, which says little of a loosely held atom.", "The carriers' medians are weighted by the heat that each mode carries, and that of the free path needn't be the product of the other two. These medians follow whichever modes still carry the heat, so more scattering can raise them.", "Branches are counted from the lowest at each wavevector.", "The phonons' mesh has 990 wavevectors, and a listed mode's share of the heat is that of all its equivalent wavevectors together. The modes nearest Γ also stand for the longer waves that the mesh misses, so their shares, and those of the lowest frequencies, depend on the mesh.", "Tunnelling between branches is in the conductivity, and is left out of the shares of the heat and of the medians.", "An element's sites are numbered in the order in which the structure lists them.", "Wavevectors q are in the reciprocal axes of the conventional cell.", "The remaining notes are on the crystal's structure and ground state.", "The gap in r²SCAN+rVV10 is typically 20 to 30% too narrow, by our tests."], "values": {"conductivity_W_per_m_K": 5.3, "conductivity_by_axis_W_per_m_K": {"a": 5.8, "b": 5.6, "c": 4.5}, "isotopically_pure_conductivity_W_per_m_K": 5.3, "conductivity_in_100_nm_grains_W_per_m_K": 2.8, "conductivity_by_axis_within_one_100_nm_grain_W_per_m_K": {"a": 3.1, "b": 3.0, "c": 2.3}, "frequency_below_which_heat_is_carried_in_100_nm_grains_cm-1": {"50%": 56, "90%": 104}, "percent_of_heat_by_the_lowest_three_branches_in_100_nm_grains": 53, "lattice_thermal_diffusivity_mm2_per_s": 4.4, "isochoric_heat_capacity_MJ_per_m3_K": 1.2, "heat_carriers": {"median_free_path_nm": 72, "median_speed_km_per_s": 1.9, "median_lifetime_ps": 30, "percent_of_heat_capacity_that_carries_half_the_heat": 0.93}, "frequency_below_which_heat_is_carried_cm-1": {"50%": 35, "90%": 85}, "percent_of_heat_by_frequency_cm-1": {"0 to 20": 26, "20 to 40": 29, "40 to 60": 20, "60 to 80": 13, "80 to 100": 5, "100 to 120": 4, "over 120": 2}, "percent_of_heat_by_branch": {"1": 40, "2": 19, "3": 15, "4": 5, "5": 3, "6": 3, "7 to 30": 16}, "modes_that_carry_the_most_heat": [{"branch": 1, "at": "q = (1/15, 1/11, 1/3)", "equivalent_wavevectors": 8, "frequency_cm-1": 17, "speed_km_per_s": 2.0, "lifetime_ps": 400, "percent_of_heat": 4.4}, {"branch": 2, "at": "q = (1/15, 0, 1/3)", "equivalent_wavevectors": 4, "frequency_cm-1": 14, "speed_km_per_s": 1.9, "lifetime_ps": 540, "percent_of_heat": 3.2}, {"branch": 1, "at": "q = (1/15, 0, 0)", "equivalent_wavevectors": 2, "frequency_cm-1": 10, "speed_km_per_s": 2.0, "lifetime_ps": 810, "percent_of_heat": 2.9}, {"branch": 1, "at": "q = (1/15, 0, 1/3)", "equivalent_wavevectors": 4, "frequency_cm-1": 14, "speed_km_per_s": 1.9, "lifetime_ps": 470, "percent_of_heat": 2.7}, {"branch": 2, "at": "q = (0, 1/11, 0)", "equivalent_wavevectors": 2, "frequency_cm-1": 10, "speed_km_per_s": 2.0, "lifetime_ps": 760, "percent_of_heat": 2.6}, {"branch": 1, "at": "q = (0, 1/11, 0)", "equivalent_wavevectors": 2, "frequency_cm-1": 9, "speed_km_per_s": 2.0, "lifetime_ps": 740, "percent_of_heat": 2.5}, {"branch": 1, "at": "q = (0, 0, 1/3)", "equivalent_wavevectors": 2, "frequency_cm-1": 10, "speed_km_per_s": 2.0, "lifetime_ps": 610, "percent_of_heat": 2.2}, {"branch": 1, "at": "q = (1/15, 2/11, 1/3)", "equivalent_wavevectors": 8, "frequency_cm-1": 23, "speed_km_per_s": 1.9, "lifetime_ps": 240, "percent_of_heat": 2.1}], "heat_capacity_weighted_anharmonic_linewidth_percent_of_frequency": 2.3, "cubic_forces_at_classical_thermal_displacements_percent_of_harmonic": 19, "four_phonon_percent_of_heat_carrying_phonons_scattering": 8, "tunnelling_percent_of_conductivity": 5}, "structure": {"cell": {"a": 4.548, "b": 6.44, "c": 22.755}, "sites": [["Ba", "2a", 0, 0, 0], ["Ba", "4i", 0, 0, 0.1993], ["Ba", "4i", 0, 0, 0.3964], ["Se", "2d", 0.5, 0, 0.5], ["S", "4j", 0.5, 0, 0.1005], ["S", "4j", 0.5, 0, 0.2984]], "relaxed_in": "r²SCAN+rVV10", "starting_structure": "a calculated one from the Alexandria database"}, "ground_state": {"method": "r²SCAN+rVV10", "program": "dft", "energy_above_hull_meV_per_atom": 4, "magnetic_order": "none"}, "notes_on_the_results": {"notes": ["The conductivity would be 8% higher without four-phonon scattering, and unchanged in the relaxation-time approximation.", "Our own correction for the longest sound waves, which phono3py's mesh samples poorly, gives 11% of the conductivity.", "The grains' walls are taken to scatter every phonon. The conductivity in grains includes 0.24 W/(m K) of tunnelling, which was calculated again with the walls' scattering added to the modes' widths. The values by axis within one grain include tunnelling.", "Tunnelling isn't calculated again for the mean values without four-phonon scattering and with one isotope of each element, but is held at 0.24 W/(m K).", "By the fitted force constants, the lowest optical mode at Γ is 56 cm⁻¹, moving the atoms mostly along b, with 75% of its kinetic energy on Ba (43% on Ba2 and 30% on Ba1) and 18% on Se; and the lowest mode of the waves that double the cell, at the zone-boundary point q = (0, 0, 1), is 29 cm⁻¹, moving the atoms mostly along b, with 74% of its kinetic energy on Ba (37% on Ba3 and 30% on Ba1) and 17% on Se. Under 40 cm⁻¹ the fit can be off by tens of cm⁻¹, and can hide a weak instability. A mode can be low because its atoms are heavy, so these shares needn't show which atom is held most loosely.", "A separate calculation of its harmonic spectrum, by frozen waves, found no imaginary mode at its own wavevectors."]}, "run_times": {"this_property": ["Drawing of randomly displaced supercells: 1 s on 4 vCPUs (AMD EPYC).", "r²SCAN+rVV10 single point, 132 runs: from 6 s (30 atoms, 2×2×2 k-mesh) to 26 s (50 atoms, 2×2×2 k-mesh) on 16 vCPUs, summing to 26 min.", "r²SCAN DFPT permittivity and Born charges with their ground state (10 atoms, 48 k-points, further k-points of its own for the field's response): 20 s on 16 vCPUs (AMD EPYC).", "phono3py and FourPhonon, phonon Boltzmann transport with three-phonon scattering and randomly sampled four-phonon processes, after a fit of force constants to given forces (10 atoms, 990 three-phonon q-points): 4.1 min on 16 vCPUs (AMD EPYC).", "Together these used 8.1 vCPU-hours."]}}